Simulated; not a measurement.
{"material": "amorphous SiO₂/largely crystalline HfO₂ with an oxide layer of 75% Tc and 25% B", "family": "dipole layers between amorphous silica and largely crystalline hafnia", "design": {"dopant": "B", "codopant": "Tc", "share": 75}, "added_cations_1e14_per_cm2": {"B": 1.81, "Tc": 5.44}, "method": "Learned potentials made this structure. NEP89 quenched the two films, and PET-MAD relaxed them, and then, with every mass set to 25 u, melted the middle of the stack at 5000 K, held it at 3200 K for 4.5 ps, cooled it to 1400 K in 9 ps and then to 100 K, and relaxed it. r²SCAN at 500 eV (PAW, Γ point, dipole correction) then relaxed it for up to 12 steps, towards 0.12 eV/Å. Atoms tagged 0 stayed where the potentials put them, and those tagged 2 moved as one body. The undoped stacks' and crystalline oxides' values were calculated beforehand in the DFT code, with the same PAW files. A threshold shift is the vacuum step of a blank, which is the same stack with a layer of HfO₂, less this stack's. In trials with Tc alone, no chain of bonds joined the silica to the hafnia in 8 of 11 cells. The shift of such a cell is that of two separate faces with the oxide between them, and not of a bonded gate stack.", "check_against_measurements": "This method missed its check: for six elements, differences between mean shifts were 0.32 V off, where 0.25 was allowed and predicting no change gives 0.44. That supports a large change's direction, and not its size. The other quantities are unchecked. No measured shift was compared for B. No measured shift was compared for Tc.", "limits": "There is no silicon channel, gate metal or fixed charge, and the layer was put at the interface by hand. The potentials have no explicit long-range electrostatics. PET-MAD's energies favour large dipoles more than r²SCAN's do, so it probably exaggerates differences between layers. The slab's free faces can set its gap. The melt's height is fixed by an assumed volume for each oxide, which the added thickness mostly repeats.", "note": "This is one small glass. Its step scatters from glass to glass by 0.6 to 1.2 V, depending on the layer, so only the mean of many is a prediction. A state's shares are as the DFT code divides it among the atoms, and another division would give other shares.", "zero_of_the_shifts": "The blank only adds HfO₂ to HfO₂, which should shift nothing, yet its vacuum step lies 0.26 ± 0.05 V from that of the stack with no layer, for an unknown cause. So the zero of these shifts is unsure by about that much, and those from the blank were mostly more negative than the measured ones.", "left_out_of_the_mean_because": "the gap was under 0.2 eV", "r2SCAN": {"vacuum_step_hafnia_less_silica_eV": -1.987, "slab_gap_eV": 0.015, "highest_filled_state_shares": {"O": 0.96, "Si": 0.04, "Hf": 0.0, "Tc": 0.0, "B": 0.0}, "lowest_empty_state_shares": {"O": 0.4, "Si": 0.0, "Hf": 0.04, "Tc": 0.55, "B": 0.0}, "threshold_shift_V": 0.697, "largest_force_left_eV_per_angstrom": 0.405, "dopants": {"B": {"effective_coordination_number": 2.92, "oxygen_bond_angstrom": 1.365, "share_of_its_oxygens_on_Si": 0.0, "share_of_its_oxygens_on_Hf": 0.83}, "Tc": {"effective_coordination_number": 3.96, "oxygen_bond_angstrom": 1.727, "share_of_its_oxygens_on_Si": 0.0, "share_of_its_oxygens_on_Hf": 0.56}}, "Si_O_Si_bridges": 47, "oxygens_on_one_Si": 2, "O_O_bonds": 0}, "structure_from_the_learned_potentials": {"cell_angstrom": [10.5, 10.5, 32.0], "elements": "O Si O Si O O O Si Si Si Si O O O O O O O Si O O O O O O O O Si Si O O O Si Si Si Si O O O O O Si O Si Si O O Si O O O Si Si Si O O Si O O O O O O O O O O Si Si O O Si O O O Hf Hf O O O O Hf Hf O O Hf O O O Hf Hf O Hf O O O O O O Hf Hf Hf O Hf Hf O O O O O O O O O Hf Hf Hf O O O O Hf Hf O O O Hf O O Hf O Hf Hf O Hf O O O O Hf O O O O Tc O O O O O O B O O Tc O Tc B O O Tc O O O O O O O O O O Tc Tc O O O", "tags": "00011100100010000111001100100010110000110000111000011111110011111011111012211122112222122111112111222211121111111112222122222211112121212212222211111111111111111111111111111111", "positions_angstrom": [[5.39, 8.342, 6.066], [2.246, 3.444, 6.15], [2.34, 6.485, 8.134], [2.37, 9.002, 11.764], [9.062, 5.345, 10.883], [6.186, 9.326, 12.785], [1.194, 2.421, 5.432], [0.856, 8.887, 6.648], [7.656, 4.758, 10.308], [4.861, 2.137, 6.764], [2.404, 6.354, 6.505], [0.125, 1.775, 7.757], [9.749, 9.41, 10.497], [1.341, 10.381, 6.211], [5.27, 7.155, 8.381], [6.27, 3.005, 6.776], [5.158, 4.375, 8.625], [3.166, 3.943, 10.156], [1.723, 1.37, 11.408], [5.515, 6.745, 12.927], [3.773, 2.955, 5.857], [7.704, 4.504, 8.66], [0.875, 8.989, 12.454], [3.528, 4.977, 12.657], [3.962, 6.274, 6.136], [1.108, 8.76, 8.246], [2.356, 8.097, 10.413], [6.443, 4.4, 7.629], [5.823, 9.786, 6.68], [7.312, 9.922, 6.091], [7.392, 10.48, 10.63], [1.628, 7.661, 5.91], [4.991, 5.241, 13.321], [6.339, 2.809, 11.874], [0.986, 2.712, 8.737], [5.941, 8.342, 9.237], [6.418, 5.698, 6.637], [5.719, 9.681, 8.308], [2.69, 0.078, 11.496], [0.249, 0.959, 11.952], [4.353, 1.982, 8.315], [0.433, 1.247, 6.254], [5.031, 0.62, 6.206], [8.786, 10.09, 6.643], [10.133, 9.956, 11.984], [5.196, 8.369, 10.654], [3.59, 8.466, 12.688], [1.553, 7.498, 9.147], [9.752, 8.802, 6.38], [9.444, 0.815, 5.792], [1.853, 4.984, 5.815], [2.573, 4.148, 11.66], [0.062, 5.195, 10.368], [5.146, 8.178, 12.258], [9.138, 7.451, 22.015], [2.28, 2.644, 12.248], [7.232, 10.456, 12.254], [5.173, 2.531, 10.764], [0.121, 3.906, 9.384], [8.699, 10.322, 8.259], [7.566, 8.224, 9.389], [6.411, 5.659, 10.687], [5.9, 3.945, 12.963], [0.321, 6.615, 9.652], [1.618, 1.746, 9.848], [2.088, 3.343, 7.749], [1.18, 4.97, 11.53], [8.378, 9.609, 9.66], [4.444, 3.185, 9.462], [7.626, 3.275, 11.036], [6.694, 1.424, 12.677], [5.295, 6.881, 6.78], [3.123, 2.962, 19.605], [7.782, 0.509, 26.564], [7.454, 9.259, 24.75], [7.204, 3.748, 21.232], [9.892, 4.463, 19.532], [6.101, 4.144, 22.858], [10.223, 0.514, 26.513], [4.926, 9.266, 24.554], [5.248, 10.386, 15.863], [9.327, 10.053, 18.802], [1.092, 4.009, 25.039], [2.532, 4.008, 26.566], [4.973, 7.514, 26.512], [8.928, 5.76, 26.139], [1.014, 7.452, 22.929], [7.782, 4.009, 26.568], [2.205, 2.259, 24.751], [4.785, 1.832, 19.254], [7.352, 7.549, 21.196], [7.882, 3.784, 19.164], [5.115, 6.02, 16.742], [2.173, 9.066, 21.49], [2.532, 0.508, 26.565], [1.009, 4.094, 18.352], [5.998, 7.942, 17.239], [4.118, 0.345, 20.716], [7.454, 2.261, 24.752], [3.677, 5.759, 26.14], [3.678, 9.258, 26.139], [6.342, 4.011, 25.04], [3.53, 7.521, 16.412], [10.389, 2.288, 22.337], [5.059, 5.792, 22.436], [2.204, 9.259, 24.751], [0.785, 0.564, 22.79], [6.232, 7.39, 22.871], [7.785, 10.318, 17.216], [0.784, 3.981, 22.91], [0.809, 5.501, 20.594], [5.5, 10.413, 18.523], [0.087, 0.827, 18.095], [8.752, 10.226, 22.388], [1.426, 2.172, 18.559], [1.091, 0.509, 25.04], [8.928, 2.26, 26.141], [10.223, 4.015, 26.51], [10.177, 2.266, 24.555], [3.912, 5.31, 18.075], [7.783, 7.509, 26.565], [1.092, 7.51, 25.037], [8.928, 9.259, 26.14], [2.532, 7.508, 26.563], [10.176, 9.269, 24.554], [10.176, 5.768, 24.554], [2.635, 5.043, 19.572], [3.007, 9.178, 18.854], [1.15, 8.968, 16.906], [10.465, 5.823, 22.413], [2.204, 5.758, 24.751], [0.104, 9.165, 22.278], [6.342, 7.51, 25.039], [0.272, 2.561, 20.313], [6.341, 0.509, 25.039], [3.54, 5.375, 21.283], [7.455, 5.759, 24.753], [10.223, 7.514, 26.51], [6.485, 5.729, 20.856], [3.677, 2.258, 26.141], [4.927, 2.265, 24.557], [4.972, 4.013, 26.512], [4.973, 0.511, 26.511], [4.926, 5.768, 24.556], [1.897, 7.461, 17.036], [9.884, 7.889, 14.353], [1.847, 6.856, 18.682], [1.525, 2.418, 16.308], [9.033, 4.674, 21.425], [4.879, 5.317, 14.961], [6.712, 5.103, 17.522], [6.84, 3.959, 18.218], [6.095, 2.151, 20.689], [7.42, 8.768, 15.154], [3.52, 9.225, 20.457], [5.892, 2.967, 18.109], [2.936, 1.47, 15.932], [8.831, 7.284, 18.391], [10.342, 9.442, 20.334], [1.001, 6.383, 16.11], [7.423, 0.5, 21.572], [3.264, 1.178, 17.731], [6.705, 9.446, 20.986], [8.163, 0.744, 19.859], [9.203, 8.026, 17.226], [8.394, 2.256, 22.049], [4.048, 2.424, 15.137], [8.735, 10.058, 12.829], [6.272, 0.739, 22.808], [8.149, 8.067, 19.267], [8.029, 6.11, 15.282], [6.172, 9.692, 17.08], [8.667, 7.65, 15.458], [9.288, 6.065, 18.567], [2.502, 0.166, 14.984], [4.609, 7.921, 20.736]]}, "structure_after_r2SCAN": {"cell_angstrom": [10.5, 10.5, 32.0], "elements": "O Si O Si O O O Si Si Si Si O O O O O O O Si O O O O O O O O Si Si O O O Si Si Si Si O O O O O Si O Si Si O O Si O O O Si Si Si O O Si O O O O O O O O O O Si Si O O Si O O O Hf Hf O O O O Hf Hf O O Hf O O O Hf Hf O Hf O O O O O O Hf Hf Hf O Hf Hf O O O O O O O O O Hf Hf Hf O O O O Hf Hf O O O Hf O O Hf O Hf Hf O Hf O O O O Hf O O O O Tc O O O O O O B O O Tc O Tc B O O Tc O O O O O O O O O O Tc Tc O O O", "tags": "00011100100010000111001100100010110000110000111000011111110011111011111012211122112222122111112111222211121111111112222122222211112121212212222211111111111111111111111111111111", "positions_angstrom": [[5.39, 8.342, 6.066], [2.246, 3.444, 6.15], [2.34, 6.485, 8.134], [2.373, 8.969, 11.767], [9.059, 5.323, 10.897], [6.194, 9.289, 12.788], [1.194, 2.421, 5.432], [0.856, 8.887, 6.648], [7.69, 4.691, 10.297], [4.861, 2.137, 6.764], [2.404, 6.354, 6.505], [0.125, 1.775, 7.757], [9.754, 9.378, 10.501], [1.341, 10.381, 6.211], [5.27, 7.155, 8.381], [6.27, 3.005, 6.776], [5.158, 4.375, 8.625], [3.165, 3.898, 10.144], [1.709, 1.333, 11.403], [5.529, 6.697, 12.874], [3.773, 2.955, 5.857], [7.704, 4.504, 8.66], [0.88, 8.937, 12.466], [3.55, 4.926, 12.601], [3.962, 6.274, 6.136], [1.108, 8.76, 8.246], [2.366, 8.071, 10.418], [6.443, 4.4, 7.629], [5.823, 9.786, 6.68], [7.312, 9.922, 6.091], [7.414, 10.458, 10.639], [1.628, 7.661, 5.91], [5.015, 5.185, 13.234], [6.375, 2.75, 11.847], [0.986, 2.712, 8.737], [5.941, 8.342, 9.237], [6.418, 5.698, 6.637], [5.719, 9.681, 8.308], [2.682, 0.044, 11.485], [0.252, 0.907, 11.981], [4.353, 1.982, 8.315], [0.433, 1.247, 6.254], [5.031, 0.62, 6.206], [8.786, 10.09, 6.643], [10.138, 9.9, 11.994], [5.2, 8.345, 10.653], [3.598, 8.435, 12.691], [1.553, 7.498, 9.147], [9.752, 8.802, 6.38], [9.444, 0.815, 5.792], [1.853, 4.984, 5.815], [2.562, 4.102, 11.638], [0.065, 5.19, 10.371], [5.151, 8.153, 12.25], [8.845, 6.795, 21.823], [2.266, 2.607, 12.247], [7.25, 10.407, 12.256], [5.2, 2.509, 10.747], [0.121, 3.906, 9.384], [8.699, 10.322, 8.259], [7.565, 8.21, 9.396], [6.39, 5.538, 10.685], [5.955, 3.9, 12.93], [0.322, 6.614, 9.67], [1.592, 1.735, 9.857], [2.088, 3.343, 7.749], [1.177, 4.937, 11.535], [8.389, 9.592, 9.652], [4.455, 3.169, 9.455], [7.672, 3.209, 11.014], [6.717, 1.381, 12.676], [5.295, 6.881, 6.78], [2.873, 2.598, 19.405], [7.447, 0.058, 26.398], [7.119, 8.808, 24.585], [6.997, 3.17, 21.126], [9.662, 3.979, 19.413], [5.847, 3.644, 22.683], [9.888, 0.062, 26.348], [4.59, 8.814, 24.389], [5.265, 9.791, 15.448], [9.153, 9.568, 18.619], [0.756, 3.557, 24.874], [2.196, 3.556, 26.4], [4.637, 7.062, 26.347], [8.592, 5.308, 25.974], [0.705, 7.006, 22.761], [7.447, 3.557, 26.402], [1.869, 1.807, 24.586], [4.51, 1.467, 19.018], [7.094, 7.161, 21.048], [7.644, 3.32, 19.075], [4.989, 5.69, 16.705], [1.905, 8.769, 21.531], [2.197, 0.056, 26.4], [0.723, 3.638, 18.173], [5.956, 7.563, 17.16], [3.742, -0.013, 20.365], [7.119, 1.809, 24.587], [3.341, 5.307, 25.975], [3.342, 8.806, 25.974], [6.006, 3.559, 24.875], [3.532, 7.331, 16.484], [10.038, 1.88, 22.174], [4.844, 5.312, 22.271], [1.869, 8.808, 24.586], [0.3, 0.107, 22.624], [5.842, 7.017, 22.637], [7.649, 9.84, 16.911], [0.559, 3.51, 22.77], [0.577, 5.027, 20.438], [5.244, 10.113, 18.146], [-0.147, 0.4, 17.862], [8.178, 9.293, 21.987], [1.152, 1.734, 18.415], [0.755, 0.058, 24.874], [8.593, 1.808, 25.976], [9.888, 3.563, 26.344], [9.842, 1.815, 24.39], [3.652, 4.914, 17.86], [7.447, 7.057, 26.399], [0.756, 7.058, 24.872], [8.592, 8.807, 25.974], [2.196, 7.056, 26.398], [9.84, 8.817, 24.388], [9.84, 5.316, 24.389], [2.383, 4.658, 19.376], [1.971, 9.174, 18.785], [0.962, 8.385, 16.426], [10.235, 5.335, 22.274], [1.869, 5.306, 24.585], [-0.274, 8.696, 22.138], [6.006, 7.058, 24.874], [0.045, 2.066, 20.142], [6.006, 0.057, 24.873], [3.373, 5.007, 21.03], [7.119, 5.307, 24.588], [9.888, 7.063, 26.345], [6.339, 5.306, 20.753], [3.342, 1.807, 25.976], [4.591, 1.813, 24.391], [4.637, 3.562, 26.347], [4.637, 0.059, 26.346], [4.59, 5.316, 24.39], [1.833, 6.992, 16.773], [9.95, 7.414, 14.23], [1.578, 6.482, 18.443], [1.214, 2.134, 16.026], [8.874, 3.957, 21.372], [4.873, 5.215, 14.871], [6.572, 4.741, 17.448], [6.642, 3.576, 18.115], [5.839, 1.611, 20.483], [7.361, 7.966, 14.891], [2.92, 8.956, 20.167], [5.661, 2.626, 17.958], [2.663, 1.27, 15.694], [8.623, 6.834, 18.29], [10.113, 8.961, 20.178], [1.305, 5.767, 15.752], [6.94, -0.113, 21.271], [3.022, 0.861, 17.452], [6.098, 8.976, 20.57], [7.938, 0.157, 19.654], [9.067, 7.506, 17.106], [8.073, 1.585, 21.862], [3.84, 2.252, 15.032], [8.742, 9.992, 12.849], [5.989, 0.147, 22.676], [7.937, 7.668, 19.119], [8.338, 5.417, 15.155], [6.023, 9.284, 16.842], [8.725, 7.043, 15.289], [9.025, 5.611, 18.547], [2.38, -0.043, 14.7], [3.934, 7.596, 19.971]]}, "run_times": ["melt and quench of 2 cells with the learned potential PET-MAD, 64 runs (176 atoms): 3,810 to 7,221 s each on 4 vCPUs (AMD EPYC).", "r²SCAN relaxation, 127 runs (176 atoms): 197 to 989 s each on 16 vCPUs (AMD EPYC, Intel Xeon).", "HSE06 single point, 3 runs (176 atoms): 1,290 to 1,454 s each on 16 vCPUs (AMD EPYC, Intel Xeon)."]}